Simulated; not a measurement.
{"series": "P on Al's site in different crystals, at a charge of −2, as a scatterer of heat", "what_changes": "the host, in order of its own conductivity", "about": "These values are gathered from the members' own records, and the series may have further members that aren't given here. A pair of members is compared in the methods that have both. The methods disagree on it if two put it in opposite orders, each by more than any stated margin, and it's otherwise too close to tell if one is within that margin. Signs are counted likewise. A percentage is null where the mean size is within the margin. Agreement between methods doesn't show that they're right.", "quantities": [{"quantity": "the thermal resistivity that 1e20 defects per cm³ add at 300 K, in m K/kW", "methods_and_checks": ["Each value is from VASP's force constants in that method, our T-matrix for one defect, and phono3py's Boltzmann equation, with our own sum over the three lowest branches. HSE06 and PBEsol take part of their force constants from r²SCAN, so the three aren't independent. Scattering by free carriers is left out, and for dopants that give them the measured added resistivity is typically four times r²SCAN's. For other impurities r²SCAN's is typically off by a factor of 1.6, either way. Both missed our pass mark of 1.5. Defects nearly always lower the conductivity, so the tally of signs says little here."], "members": [{"member": "Al2O3", "note": "It's rough in HSE06, for a reason that its own record gives. In r²SCAN the guest has moved 0.8 Å off the site of the Al that it replaces, so it isn't a plain substitution.", "r²SCAN": 12.0, "HSE06": 13.5, "PBEsol": 11.9}, {"member": "AlN", "note": "In r²SCAN the guest has moved 0.6 Å off the site of the Al that it replaces, so it isn't a plain substitution.", "r²SCAN": 7.86, "HSE06": 7.83, "PBEsol": 9.1}], "agreement": {"all methods": {"on_each_member's_sign": {"agree": 2, "disagree": 0}, "on_each_pair's_order": {"agree": 1, "disagree": 0}}, "HSE06 against r²SCAN": {"on_each_member's_sign": {"agree": 2, "disagree": 0}, "on_each_pair's_order": {"agree": 1, "disagree": 0}, "mean_difference": 0.735, "mean_absolute_difference_as_percent_of_the_mean_size": 7.7, "mean_absolute_difference_in_changes_between_members_as_percent_of_their_mean_size": 37.0}, "PBEsol against r²SCAN": {"on_each_member's_sign": {"agree": 2, "disagree": 0}, "on_each_pair's_order": {"agree": 1, "disagree": 0}, "mean_difference": 0.57, "mean_absolute_difference_as_percent_of_the_mean_size": 6.7, "mean_absolute_difference_in_changes_between_members_as_percent_of_their_mean_size": 32.4}}}, {"quantity": "the fall in the conductivity, as a mean over directions, at 300 K with 1e20 defects per cm³, in per cent", "methods_and_checks": ["Each value is from VASP's force constants in that method, our T-matrix for one defect, and phono3py's Boltzmann equation, with our own sum over the three lowest branches. HSE06 and PBEsol take part of their force constants from r²SCAN, so the three aren't independent. Scattering by free carriers is left out, and for dopants that give them the measured added resistivity is typically four times r²SCAN's. For other impurities r²SCAN's is typically off by a factor of 1.6, either way. Both missed our pass mark of 1.5. Defects nearly always lower the conductivity, so the tally of signs says little here."], "members": [{"member": "Al2O3", "note": "It's rough in HSE06, for a reason that its own record gives. In r²SCAN the guest has moved 0.8 Å off the site of the Al that it replaces, so it isn't a plain substitution.", "r²SCAN": 31.9, "HSE06": 33.1, "PBEsol": 30.0}, {"member": "AlN", "note": "In r²SCAN the guest has moved 0.6 Å off the site of the Al that it replaces, so it isn't a plain substitution.", "r²SCAN": 72.7, "HSE06": 72.4, "PBEsol": 73.7}], "agreement": {"margin": 1.0, "all methods": {"on_each_member's_sign": {"agree": 2, "disagree": 0}, "on_each_pair's_order": {"agree": 1, "disagree": 0}}, "HSE06 against r²SCAN": {"on_each_member's_sign": {"agree": 2, "disagree": 0}, "on_each_pair's_order": {"agree": 1, "disagree": 0}, "mean_difference": 0.45, "mean_absolute_difference_as_percent_of_the_mean_size": 1.4, "mean_absolute_difference_in_changes_between_members_as_percent_of_their_mean_size": 3.7}, "PBEsol against r²SCAN": {"on_each_member's_sign": {"agree": 2, "disagree": 0}, "on_each_pair's_order": {"agree": 1, "disagree": 0}, "mean_difference": -0.45, "mean_absolute_difference_as_percent_of_the_mean_size": 2.8, "mean_absolute_difference_in_changes_between_members_as_percent_of_their_mean_size": 7.1}}}, {"quantity": "the guest's mean stiffness against being moved alone, as a change in per cent from that of the atom that it replaces", "methods_and_checks": ["Each value is from VASP's force constants in that method, our T-matrix for one defect, and phono3py's Boltzmann equation, with our own sum over the three lowest branches. HSE06 and PBEsol take part of their force constants from r²SCAN, so the three aren't independent. Scattering by free carriers is left out, and for dopants that give them the measured added resistivity is typically four times r²SCAN's. For other impurities r²SCAN's is typically off by a factor of 1.6, either way. Both missed our pass mark of 1.5."], "members": [{"member": "Al2O3", "note": "It's rough in HSE06, for a reason that its own record gives. In r²SCAN the guest has moved 0.8 Å off the site of the Al that it replaces, so it isn't a plain substitution.", "r²SCAN": -29.0, "HSE06": -28.0, "PBEsol": -30.0}, {"member": "AlN", "note": "In r²SCAN the guest has moved 0.6 Å off the site of the Al that it replaces, so it isn't a plain substitution.", "r²SCAN": -34.0, "HSE06": -30.0, "PBEsol": -35.0}], "agreement": {"margin": 2.0, "all methods": {"on_each_member's_sign": {"agree": 2, "disagree": 0}, "on_each_pair's_order": {"agree": 0, "disagree": 0, "too_close_to_tell": 1}}, "HSE06 against r²SCAN": {"on_each_member's_sign": {"agree": 2, "disagree": 0}, "on_each_pair's_order": {"agree": 0, "disagree": 0, "too_close_to_tell": 1}, "mean_difference": 2.5, "mean_absolute_difference_as_percent_of_the_mean_size": 7.9, "mean_absolute_difference_in_changes_between_members_as_percent_of_their_mean_size": 60.0}, "PBEsol against r²SCAN": {"on_each_member's_sign": {"agree": 2, "disagree": 0}, "on_each_pair's_order": {"agree": 1, "disagree": 0}, "mean_difference": -1.0, "mean_absolute_difference_as_percent_of_the_mean_size": 3.2, "mean_absolute_difference_in_changes_between_members_as_percent_of_their_mean_size": 0.0}}}]}